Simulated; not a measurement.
{"formula": "K2Hg2TeO6", "space_group": "C2/m", "property": "electric field gradients and quadrupole couplings", "method": {"name": "r²SCAN", "program": "dft", "known_error": "These runs use's own PAW data, which differ from the ground state's."}, "notes": ["The gradients are for atoms at rest. Vzz is the tensor's principal value of largest size. A coupling is the size of eQVzz/h, for the isotope's tabulated quadrupole moment Q (Stone, IAEA, INDC(NDS)-0833, 2021). A site's number counts its element's sites in the structure's order.", "Spin–orbit coupling is left out, which can move the gradients at and beside Hg and Te. In our tests it moved some heavy elements' by next to nothing, and Bi's in Bi₂Se₃ by over half.", "We haven't compared a gradient at Hg with measurement, so the known error doesn't cover it."], "values": {"sites": {"K": {"Vzz_1e21_V_per_m2": -3.19, "asymmetry": 0.58, "isotope": "39K", "quadrupole_coupling_size_MHz": 4.65, "highest_NQR_line_MHz": 2.45}, "Hg": {"Vzz_1e21_V_per_m2": 30.5, "asymmetry": 0.36, "Vzz_axis": "at 75° to its shortest bond (to O)", "isotope": "201Hg", "quadrupole_coupling_size_MHz": 285, "highest_NQR_line_MHz": 146}, "Te": {"Vzz_1e21_V_per_m2": 6.0, "asymmetry": 0.45}, "O1": {"Vzz_1e21_V_per_m2": 8.7, "asymmetry": 0.24, "isotope": "17O", "quadrupole_coupling_size_MHz": 5.39, "highest_NQR_line_MHz": 1.6}, "O2": {"Vzz_1e21_V_per_m2": 10.0, "asymmetry": 0.4, "isotope": "17O", "quadrupole_coupling_size_MHz": 6.2, "highest_NQR_line_MHz": 1.81}}}, "structure": {"cell": {"a": 6.073, "b": 9.793, "c": 6.583, "beta": 112.28}, "sites": [["K", "4g", 0, 0.1831, 0], ["Hg", "4h", 0, 0.334, 0.5], ["Te", "2c", 0, 0, 0.5], ["O", "4i", 0.2134, 0, 0.3356], ["O", "8j", 0.1936, 0.1415, 0.6934]], "relaxed_in": "r²SCAN", "starting_structure": "a calculated one from the Alexandria database"}, "ground_state": {"method": "r²SCAN", "program": "dft", "energy_above_hull_meV_per_atom": 37, "magnetic_order": "none"}, "notes_on_the_results": {"notes": ["The remaining notes are on the crystal's structure and ground state.", "At its size, the gap in r²SCAN is typically 20 to 40% too narrow, by our tests, and can be under half the real one."]}, "run_times": {"this_property": ["r²SCAN single point with electric field gradients (11 atoms, 216 k-points): 32 s on 4 vCPUs (Intel Xeon)."]}}